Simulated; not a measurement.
{"formula": "CaAl3", "space_group": "P6_3/mmc", "property": "electric field gradients and quadrupole couplings", "method": {"name": "r²SCAN", "program": "dft", "known_error": "In our tests on 74 crystals, 83 quadrupole couplings of various elements lay typically 10% from the measured ones, and within 25% four times in five, though small ones can be far off."}, "notes": ["The gradients are for atoms at rest. Vzz is the tensor's principal value of largest size. A coupling is the size of eQVzz/h, for the isotope's tabulated quadrupole moment Q (Stone, IAEA, INDC(NDS)-0833, 2021). A site's number counts its element's sites in the structure's order."], "caution": "Some of these results are doubtful; see the notes after them.", "structure": {"cell": {"a": 5.607, "c": 17.908}, "sites": [["Ca", "2c", "1/3", "2/3", 0.25], ["Ca", "4f", "1/3", "2/3", 0.0372], ["Al", "2a", 0, 0, 0], ["Al", "2b", 0, 0, 0.25], ["Al", "2d", "1/3", "2/3", 0.75], ["Al", "12k", 0.1687, 0.3374, 0.6272]], "relaxed_in": "r²SCAN", "starting_structure": "a calculated one from the Alexandria database"}, "values": {"sites": {"Ca1": {"Vzz_1e21_V_per_m2": 0.86, "asymmetry": 0.0, "isotope": "43Ca", "quadrupole_coupling_size_MHz": 0.852, "highest_NQR_line_MHz": 0.183}, "Ca2": {"Vzz_1e21_V_per_m2": 0.16, "asymmetry": 0.0, "isotope": "43Ca", "quadrupole_coupling_size_MHz": 0.154, "highest_NQR_line_MHz": 0.033}, "Al1": {"Vzz_1e21_V_per_m2": 1.21, "asymmetry": 0.0, "Vzz_axis": "along c", "isotope": "27Al", "quadrupole_coupling_size_MHz": 4.28, "highest_NQR_line_MHz": 1.29}, "Al2": {"Vzz_1e21_V_per_m2": -0.89, "asymmetry": 0.0, "Vzz_axis": "along c", "isotope": "27Al", "quadrupole_coupling_size_MHz": 3.15, "highest_NQR_line_MHz": 0.944}, "Al3": {"Vzz_1e21_V_per_m2": -1.8, "asymmetry": 0.0, "Vzz_axis": "along c", "isotope": "27Al", "quadrupole_coupling_size_MHz": 6.38, "highest_NQR_line_MHz": 1.92}, "Al4": {"Vzz_1e21_V_per_m2": -0.32, "asymmetry": 0.54, "Vzz_axis": "at right angles to c", "isotope": "27Al", "quadrupole_coupling_size_MHz": 1.15, "highest_NQR_line_MHz": 0.327}}}, "ground_state": {"method": "r²SCAN", "program": "dft", "energy_above_hull_meV_per_atom": 12, "magnetic_order": "none"}, "notes_on_the_results": {"notes": ["At Al2, a coarser mesh of k-points changes the gradient by 9%.", "By Löwdin's projections, Al1's p orbital along the axis of Vzz holds 0.65 electrons, and the two across it 0.83 each on average; Al2's p orbital along the axis of Vzz holds 0.69 electrons, and the two across it 0.71 each on average; Al3's p orbital along the axis of Vzz holds 0.71 electrons, and the two across it 0.71 each on average. These counts move charge from anions to cations, so they compare only between sites with like neighbours, and to about 0.03 electron. In our tests an imbalance of under 0.2 electron followed the gradient poorly.", "At Ca1 and Ca2, a coarser mesh of k-points may change the gradient by up to a quarter, or by 0.04 × 10²¹ V/m² where it is small."]}, "run_times": {"this_property": ["r²SCAN single point with electric field gradients, 2 runs (24 atoms): 8 s (243 k-points) and 11 s (576 k-points) on 16 vCPUs (AMD EPYC).", "r²SCAN single point (24 atoms, 243 k-points): 8 s on 16 vCPUs (AMD EPYC).", "Together these used 7.2 vCPU-minutes."]}}